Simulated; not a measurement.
{"formula": "MgMnZn4", "space_group": "F-43m", "property": "Bader charges", "method": {"name": "r²SCAN, with Bader's analysis of the density", "program": "our DFT code", "known_error": "In our tests on over 100 crystals, our DFT code's and VASP's mean charges of an element differed by 0.01 e in the median, and by about 0.3 e at most, in perchlorates, where our DFT code's match a calculation with all the electrons."}, "notes": ["A Bader charge is not an oxidation state: in a salt it's usually smaller, and in an alloy it also counts how the atoms share the space.", "Our own script averages the atoms' charges, and gives any maximum of the density on a bond between two like atoms of a non-metal or metalloid to those atoms.", "Electrons between the atoms, as in an electride, count as an atom's unless the density has a maximum there.", "The remaining notes are on the crystal's structure and ground state.", "r²SCAN can give a metal moments that are too large, or that the real one lacks, and can choose the wrong order."], "caution": "The crystal's structure or ground state is in some doubt; see the notes after the results.", "values": {"mean_charges_e": {"Mg": 1.59, "Mn": 0.34, "Zn": -0.48}, "mean_basin_volumes_Å3": {"Mg": 6.1, "Mn": 16.5, "Zn": 17.1}}, "structure": {"cell": {"a": 7.136}, "sites": [["Mg", "4a", 0, 0, 0], ["Mn", "4c", 0.25, 0.25, 0.25], ["Zn", "16e", 0.6246, 0.6246, 0.6246]], "relaxed_in": "r²SCAN", "starting_structure": "a calculated one from the Alexandria database"}, "ground_state": {"method": "r²SCAN", "program": "our DFT code", "energy_above_hull_meV_per_atom": 14, "magnetic_order": "antiferromagnetic"}, "notes_on_the_results": {"notes": ["The remaining notes are on the crystal's structure and ground state.", "In its magnetic order, a distortion strains the crystal by up to 0.4% and shifts atoms by up to 0.03 Å, which is averaged out in the structure that is given."]}, "run_times": {"this_property": ["Our DFT code, r²SCAN single point with Bader charges (12 atoms, 500 k-points, spin-polarised): 39 s on 16 vCPUs (AMD EPYC)."]}}